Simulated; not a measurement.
{"formula": "NaBNH5", "space_group": "Pbca", "property": "refractive index and optical absorption", "method": {"name": "r²SCAN+rVV10 by independent particles, moved to HSE06's gap, without excitons, local fields, phonons or spin–orbit coupling", "program": "dft", "known_error": "In our tests on 54 crystals with direct gaps over 1.2 eV, it missed the refractive index measured below the gap by 3% on average, while Abbe numbers were about a quarter too high, and absorption near the edge was often only half the measured."}, "notes": ["Local fields would lower the index and the absorption most for light polarised perpendicular to its layers. In our tests on four layered semiconductors, that index less the one within the layers was 0.2 to 0.6 too high, so a large birefringence may be half the real one, and a small one many times too small or of the wrong sign.", "The remaining notes are on the crystal's structure and ground state.", "The gap in r²SCAN+rVV10 is typically 20 to 30% too narrow, by our tests."], "values": {"refractive_index_at_long_wavelengths": 1.55, "electronic_permittivity": 2.41, "refractive_index_at_589_nm": 1.57, "refractive_index_at_589_nm_by_polarisation": {"along a": 1.58, "along b": 1.57, "along c": 1.56}, "birefringence_at_long_wavelengths": 0.013, "birefringence_at_589_nm": 0.016, "abbe_number": 49, "onset_of_direct_absorption_at_1_per_μm_eV": 6.09, "onset_above_band_gap_eV": 0.54, "onset_of_direct_absorption_at_10_per_μm_eV": 7.03, "direct_absorption_at_589_nm_per_μm": 0, "efficiency_of_an_ideal_solar_cell_0.5_μm_thick_by_direct_absorption_percent": 0.0}, "structure": {"cell": {"a": 5.531, "b": 7.218, "c": 14.15}, "sites": [["Na", "8c", 0.0791, 0.0403, 0.1679], ["B", "8c", 0.053, 0.5914, 0.8577], ["N", "8c", 0.236, 0.0756, 0.9275], ["H", "8c", 0.006, 0.5648, 0.1701], ["H", "8c", 0.116, 0.6832, 0.788], ["H", "8c", 0.1345, 0.1658, 0.6106], ["H", "8c", 0.1819, 0.2013, 0.9518], ["H", "8c", 0.22, 0.5013, 0.9859]], "relaxed_in": "r²SCAN+rVV10", "starting_structure": "a measured one from the Crystallography Open Database"}, "ground_state": {"method": "r²SCAN+rVV10", "program": "dft", "energy_above_hull_meV_per_atom": 36, "magnetic_order": "none"}, "notes_on_the_results": {"notes": ["Every transition is moved up by 1.06 eV, which makes the least direct gap 5.76 eV, as in HSE06. The band gap in HSE06 is 5.55 eV, and without phonons nothing is absorbed between the two.", "The transition across r²SCAN+rVV10's least direct gap, at Γ, is forbidden or nearly so: its Kane energy 2|p|²/m is under 0.01 eV. The first transition at that point whose mean Kane energy is 1 eV or more lies 2.04 eV higher.", "Direct absorption that is under 1 per μm, but can still matter in a thick piece, begins at the least direct gap of 5.76 eV.", "Some polarisation reaches 1 per μm at 6.07 eV, and at 6.57 eV all of them do, a spread of 0.51 eV. By axis, it is first reached at 6.07 eV along a, 6.18 eV along b and 6.57 eV along c.", "Up to 13 eV, the mean ε₂, smoothed, has a peak of 3.7 at 9.9 eV.", "The onsets share the error of HSE06's gap. In our tests on crystals other than halides to which it gave 4 to 6 eV, HSE06 missed 14 measured band gaps by 0.4 eV on average, nearly always too narrow, and 28 edges of absorption by as much, either way.", "The remaining notes are on the crystal's structure and ground state.", "Its volume ends 7% smaller than in the measured structure from which it began. The calculation leaves out thermal and zero-point expansion."]}, "run_times": {"this_property": ["HSE06 single point with band energies (64 atoms, 18 k-points, bands at 7 k-points): 49 s on 32 vCPUs (AMD EPYC).", "r²SCAN+rVV10 single point with independent-particle optics, 2 runs (64 atoms, 36 k-points): 19 s (1 k-point for the optics, 100 empty bands) and 4.9 min (144 empty bands) on 16 vCPUs (AMD EPYC).", "Together these used 1.8 vCPU-hours."]}}